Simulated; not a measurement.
{"material": "Ti3AlC2", "structure_type": "312 MAX phase", "space_group": "P6_3/mmc (194)", "method": "Plane-wave PAW DFT, on a perfect, fully ordered crystal. r²SCAN, PBEsol and RPBE each relaxed it at 0 K within its space group, and searched its primitive cell for a lower electronic or magnetic state. Each keeps its own lattice. The main method is r²SCAN, whose lattice and moments any further method takes, with no such search. Spin–orbit coupling is left out unless it's named. The linearised Boltzmann equation was solved with harmonic phonons and their couplings from density-functional perturbation theory. It leaves out thermal expansion, anharmonicity, defects, and scattering by other electrons or by spins. A mean resistivity is that of the mean conductivity. A mean free path is the Fermi surface's ρλ over the resistivity, unless it's weighted by the current.", "lab_check": "This method missed its lab check. At room temperature the main method differed from the measured phonon-limited resistivities of 10 compounds by a factor of 1.6 on average (7 too low). Studies of one compound can differ by 70%. It differed from 16 less certain values, most of which include defects' resistance, by a factor of 1.9 on average (15 too low).", "conventional_cell_by_method": {"r²SCAN": {"a_A": 3.0691, "c_A": 18.6337}, "PBEsol": {"a_A": 3.0506, "c_A": 18.5007}, "RPBE": {"a_A": 3.0979, "c_A": 18.7956}}, "primitive_cell_in_r²SCAN": {"vectors_A": [[3.0691, 0.0, 0.0], [-1.5345, 2.6579, 0.0], [0.0, 0.0, 18.6337]], "fractional_sites": [["Ti", 0.6667, 0.3333, 0.373], ["Ti", 0.3333, 0.6667, 0.873], ["Ti", 0.3333, 0.6667, 0.627], ["Ti", 0.6667, 0.3333, 0.127], ["Ti", 0.0, 0.0, 0.5], ["Ti", 0.0, 0.0, 0.0], ["Al", 0.0, 0.0, 0.75], ["Al", 0.0, 0.0, 0.25], ["C", 0.3333, 0.6667, 0.4306], ["C", 0.6667, 0.3333, 0.9306], ["C", 0.3333, 0.6667, 0.0694], ["C", 0.6667, 0.3333, 0.5694]]}, "by_method": {"r²SCAN": {"resistivity_uohm_cm": {"295 K": {"along a": 12.1, "along c": 64.0, "mean": 16.6}, "373 K": {"along a": 16.6, "along c": 86.0, "mean": 22.7}, "673 K": {"along a": 32.3, "along c": 154.0, "mean": 43.8}}, "at_295_K": {"mean_free_path_nm": {"along a": 12.3, "along c": 10.2}, "current_weighted_mean_free_path_nm": {"along a": 13.3, "along c": 11.0}}, "on_the_0_K_Fermi_surface": {"electron_phonon_coupling": 0.199, "transport_coupling": {"along a": 0.208, "along c": 0.202}, "log_mean_phonon_meV": 37.2, "squared_plasma_energy_eV2": {"along a": 15.0, "along c": 2.62}}}, "PBEsol": {"resistivity_uohm_cm": {"295 K": {"along a": 11.6, "along c": 60.7, "mean": 15.9}, "373 K": {"along a": 15.9, "along c": 81.5, "mean": 21.7}, "673 K": {"along a": 31.4, "along c": 147.0, "mean": 42.5}}, "at_295_K": {"mean_free_path_nm": {"along a": 12.4, "along c": 10.1}, "current_weighted_mean_free_path_nm": {"along a": 13.3, "along c": 10.8}}, "on_the_0_K_Fermi_surface": {"electron_phonon_coupling": 0.187, "transport_coupling": {"along a": 0.196, "along c": 0.192}, "log_mean_phonon_meV": 37.1, "squared_plasma_energy_eV2": {"along a": 15.0, "along c": 2.7}}}, "RPBE": {"resistivity_uohm_cm": {"295 K": {"along a": 13.1, "along c": 70.0, "mean": 18.0}, "373 K": {"along a": 17.8, "along c": 92.9, "mean": 24.4}, "673 K": {"along a": 34.6, "along c": 164.0, "mean": 47.0}}, "at_295_K": {"mean_free_path_nm": {"along a": 11.3, "along c": 9.31}, "current_weighted_mean_free_path_nm": {"along a": 12.1, "along c": 9.91}}, "on_the_0_K_Fermi_surface": {"electron_phonon_coupling": 0.193, "transport_coupling": {"along a": 0.203, "along c": 0.198}, "log_mean_phonon_meV": 35.3, "squared_plasma_energy_eV2": {"along a": 14.0, "along c": 2.44}}}}, "mean_resistivity_at_295_K": {"range_across_methods_as_percent_of_their_mean": 13.0, "over_copper's_in_the_same_functional": {"r²SCAN": 10.0, "PBEsol": 9.8, "RPBE": 9.65}}, "convergence_in_r²SCAN_at_295_K": {"meshes": {"electrons": [20, 20, 3], "phonons": [5, 5, 1], "scattering": [20, 20, 8]}, "compared_with": "only a scattering mesh of half the divisions", "largest_change_of_the_resistivity_along_an_axis_percent": -1.0}, "run_times": ["r²SCAN relaxation of the crystal, with a search for lower electronic states, in the DFT code (12 atoms): 65 s on 32 vCPUs (AMD EPYC).", "PBEsol relaxation of the crystal, with a search for lower electronic states, in the DFT code (12 atoms): 59 s on 32 vCPUs (AMD EPYC).", "RPBE relaxation of the crystal, with a search for lower electronic states, in the DFT code (12 atoms): 47 s on 32 vCPUs (AMD EPYC).", "r²SCAN phonons and phonon-limited resistivity, in the DFT code, 2 runs (12 atoms): 1,255 to 1,569 s each on 32 vCPUs (AMD EPYC, Intel Xeon).", "PBEsol phonons and phonon-limited resistivity, in the DFT code, 2 runs (12 atoms): 908 to 1,079 s each on 32 vCPUs (AMD EPYC, Intel Xeon).", "RPBE phonons and phonon-limited resistivity, in the DFT code, 2 runs (12 atoms): 836 to 1,175 s each on 32 vCPUs (AMD EPYC)."]}